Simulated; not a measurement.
{"step": "MoH2Cp2* → MoH2(cyclo[CCHCHCHCH])(Cp)* + H*", "covered_by": "(Cp)*, 3 in the cell, or 1.7 a nm²", "abbreviations": {"Cp": "cyclopentadienyl, C5H5"}, "face": "Mo(110)", "about": "Part of a network of reactions for the thermal atomic layer deposition of Mo on itself. The slab was cut from the crystal at rev-vdW-DF2's lattice (a = 3.149 Å), and is 6.7 Å thick, with its lowest 50% of atoms held. In rev-vdW-DF2's tests of this slab with Cl, CO and an adatom, a finer k-mesh than the energies' moved an energy of adsorption by up to 0.03 eV (1.5%), a wider cell (where the site was the same) by 0.02 eV (0.8%), and more held layers by 0.02 eV (0.9%), where the percentages are of those energies' mean size. ", "method": "Plane-wave PAW DFT in our DFT code. rev-vdW-DF2 made the structures and vibrations, from starts that learned potentials proposed, and r²SCAN+rVV10, optB88-vdW and RPBE are single points on those structures. optB88-vdW is close kin to rev-vdW-DF2, so their agreement shows little. RPBE has no dispersion, so it binds large fragments too weakly, to the slab and to each other. A star marks what is adsorbed. Energies are electronic, with no zero-point energy unless they say so. PET-MAD ran with D3 dispersion. The slab is Mo100, with its lowest 50 atoms held, in a cell of 1.75 nm² by 25 Å, with a dipole correction. Its k-mesh is 2×2 shifted for structures and 3×3 for energies, which are extrapolated from a Gaussian smearing of 0.2 eV. Each energy had a search for lower electronic states. rev-vdW-DF2's also tested for a magnet, and the other methods have spin only where it found one. In a bond or a structure the slab's atoms are marked (s) and the layer's (l), and z is from the slab's highest atom under the layer alone. Atoms count as bonded within 1.22 times the sum of their covalent radii plus 0.1 Å, and hollows of different stacking aren't told apart. Wavenumbers are with the slab held still, so by the reduced mass the stretch of a bond to one of its atoms is too low, by up to about half where that atom is much the lighter. The layer is held still too, so the stretch of a heavy atom's bond to one of its light atoms can be several times too low. The layer's copies are spectators, and whatever the equation names is added to them. Every structure has that same count, which stay whole on the slab but are arranged anew, and its energy is taken against the layer alone, as its own search arranged it, which needn't be the lowest way. What is added can squeeze the spectators into the rest of a small cell, which can cost more than on a wide face at this coverage. Only a metal atom that is added, bare or in a complex, may bond to spectators, and not if one of its ligands is their like. Any other bond to one counts as another species, and so as another step. Whether such a layer would form, or last at a process's temperature, isn't tested here. Each reactant and product is at its lowest found, in a cell of its own with the whole layer. But MoH2Cp2* was sought by landing the free molecule, so a lower form may lie behind a barrier. A path may pass through such a form, and the values still count from the given one.", "the_layer_alone_in_rev-vdW-DF2": {"copies_by_their_bonds": {"C to 1 Mo; C to 2 Mo (×4)": 3}}, "search": "The learned potential PET-MAD began 18 scans and 40 guesses with the bonds half made, tried tops in 64 further arrangements of the spectators, and refined the lowest. A further search put DFT's top on the clean face among the spectators. DFT tried only the lowest few paths, and a lower one may exist. Moves between sites, of the spectators too, are taken to be faster than the step.", "known_errors": ["Against 15 barriers of small molecules on Ru, Rh, Ir and NiAl, derived from measurements (three are those of functionals that match molecular beams, one of them RPBE), the mean absolute error was 0.41 eV (46% of the mean size) in rev-vdW-DF2, 0.50 (55%) in r²SCAN+rVV10, 0.35 (39%) in optB88-vdW and 0.16 (18%) in RPBE. On average rev-vdW-DF2 put the 7 from the gas 0.56 eV (77%) too low, the 5 splittings on the surface 0.29 eV (31%) too low and the 3 recombinations 0.28 eV (22%) too high. In rev-vdW-DF2, 29 differences between them of over 0.2 eV (0.87 on average) were 58% off, and 86% had the right sign. So rev-vdW-DF2 missed our pass mark (0.2 eV and 25%, with differences under 50% off and 85% right in sign). RPBE met it. Trends between faces are barely tested. No measured case had a halogen, a precursor or a large ligand, or was on Mo or a silicide.", "In all 26 whole reactions that were checked against tabulated enthalpies (of metal halides, carbonyls and RuO₄), all four methods put the way from the gaseous precursor to the film too far uphill, by a mean 1.6 to 1.9 eV a molecule (47% to 57% of the mean size). Their spread doesn't show this error, and how it's shared among the steps is unknown.", "That check is of clean faces. Among spectators only two values were checked, water's binding among O on Ru and CO's barrier to burning among O on Rh (with 0.44 of a layer, against the measured 0.5), and the mean absolute error was 0.18 eV (20% of the mean size) in rev-vdW-DF2, 0.33 (37%) in r²SCAN+rVV10, 0.18 (21%) in optB88-vdW and 0.27 (30%) in RPBE. These are too few for a pass.", "A lower arrangement may exist. A fragment that is no step's reactant has seldom had such a start.", "Of 161 random states and tops on covered faces, a search twice as long from another seed found one lower by over 0.1 eV for 29 (18%), by 1.12 eV at most, and only a higher one for 25. It found one for 1 of the 2 that had none.", "In 14 random cases with no spin in the narrower cells, VASP's r²SCAN+rVV10 gave the saddles' heights over their two ends within 0.008 eV of this program's on average (1.0% of their mean size), and 0.04 eV at worst."], "outcome": "The top is a saddle that was converged on DFT's forces, with a negative curvature along its mode. DFT relaxations from its two sides gave the structures before and after it. Those could stop at 0.05 eV/Å, so either may be a shelf and no true minimum.", "top_above_the_reactants_eV": {"covered": {"rev-vdW-DF2": 0.95, "r²SCAN+rVV10": 1.0, "optB88-vdW": 1.0, "RPBE": 0.99, "range": "0.05 eV, 5% of their mean size (0.05 eV without RPBE)"}, "clean": {"rev-vdW-DF2": 0.95, "r²SCAN+rVV10": 0.98, "optB88-vdW": 1.02, "RPBE": 1.01}}, "top_above_the_free_molecule_eV": {"covered": {"rev-vdW-DF2": -3.21, "r²SCAN+rVV10": -3.61, "optB88-vdW": -2.99, "RPBE": -0.32, "range": "3.29 eV, 130% of their mean size (0.62 eV without RPBE)", "signs": "agree"}, "clean": {"rev-vdW-DF2": -3.67, "r²SCAN+rVV10": -4.05, "optB88-vdW": -3.4, "RPBE": -1.33}}, "rise_of_the_top_from_the_clean_face_eV": {"rev-vdW-DF2": 0.46, "r²SCAN+rVV10": 0.44, "optB88-vdW": 0.41, "RPBE": 1.01, "range": "0.60 eV, 103% of their mean size (0.05 eV without RPBE)", "signs": "agree"}, "entrance": "PET-MAD pressed the molecule through the layer onto the slab and lifted it off in several ways, and DFT relaxed only the highest point of the lowest one or two, with the height of its centre held and springs that keep its bonds from stretching far, which can raise it. A point whose layer then moved by over 0.8 Å is passed over, so the easiest way in may be lower. It lay 4.7 Å from the slab, and at -0.33 eV against the free molecule in rev-vdW-DF2. So no clear barrier over the gas was seen, but the potential may hide one further in.", "rates": {"about": "By transition-state theory, at kT/h over the highest in free energy of the top and the two sides, with no tunnelling, diffusion or count of equivalent paths. Where two fragments meet, a constant is per site, and is to be multiplied by both coverages. The adsorbate's atoms vibrate harmonically on a rigid slab, with imaginary modes and those under 50 cm⁻¹ raised to that, which understates the entropy of what is loosely bound. They leave out the layer's own vibrations and the entropy of its arrangements. The products apart have no energy here, so no rise to them is counted.", "°C": [200, 300, 400], "forward": {"rev-vdW-DF2_zero_point_change_to_the_top_eV": -0.15, "rev-vdW-DF2_prefactor_over_the_top_at_300_°C_per_s": "6.6e+12", "log10_rate_constant_per_s": {"rev-vdW-DF2": [4.2, 5.8, 6.9], "r²SCAN+rVV10": [3.7, 5.3, 6.5], "optB88-vdW": [3.6, 5.3, 6.4], "RPBE": [3.8, 5.4, 6.5], "range": [0.6, 0.5, 0.5], "range_without_RPBE": [0.6, 0.5, 0.5]}}, "from_the_gas": {"about": "Of an ideal gas that is trapped at every collision, and then either leaves or takes this step, on 15 sites a nm². It assumes a free way to where the path begins, which may be a ready hole in the layer, so the real chance may be orders of magnitude lower.", "collisions_per_site_and_s_at_10_Pa": [5300.0, 4900.0, 4500.0], "log10_chance_per_collision_if_the_way_in_is_free": {"rev-vdW-DF2": [0.0, 0.0, 0.0], "r²SCAN+rVV10": [0.0, 0.0, 0.0], "optB88-vdW": [0.0, 0.0, 0.0], "RPBE": [0.0, -0.3, -0.7], "range": [0.0, 0.3, 0.7], "range_without_RPBE": [0.0, 0.0, 0.0]}}}, "in_rev-vdW-DF2": {"apart": {"MoH2Cp2*": "Mo to 4 Mo; C to 1 Mo (×2); C to 3 Mo (×2); C to 2 Mo; H to 1 Mo (×2)", "H*": "H to 3 Mo"}, "along_the_path": {"before": {"eV_against_the_top_on_the_structures_mesh": -0.94, "parting_C20–H21_Å": 1.1, "bonded": "Mo to 4 Mo; C to 1 Mo (×2); C to 3 Mo (×2); C to 2 Mo; H to 1 Mo (×2)"}, "top": {"eV_against_the_top_on_the_structures_mesh": 0.0, "parting_C20–H21_Å": 1.5, "bonded": "Mo to 4 Mo; C to 1 Mo (×3); C to 2 Mo; C to 3 Mo; H to 1 Mo (×3)"}, "after": {"eV_against_the_top_on_the_structures_mesh": -0.76, "parting_C20–H21_Å": 2.94, "bonded": "Mo to 4 Mo; C to 1 Mo (×3); C to 2 Mo; C to 3 Mo; H to 3 Mo; H to 1 Mo (×2)"}}, "at_the_top": {"bonds_to_the_slab_Å": {"Mo1–Mo(s)": [2.67, 2.77, 2.84, 3.36], "C12–Mo(s)": [2.23], "C14–Mo(s)": [2.44], "C16–Mo(s)": [2.28], "C18–Mo(s)": [2.24, 2.55], "C20–Mo(s)": [2.11, 2.37, 2.5], "H21–Mo(s)": [1.85], "H22–Mo(s)": [1.9], "H23–Mo(s)": [1.94]}, "own_bonds_Å": {"Mo1–C2": 2.37, "Mo1–C4": 2.33, "C2–C4": 1.42, "Mo1–C6": 2.31, "C4–C6": 1.43, "Mo1–C8": 2.33, "C6–C8": 1.44, "Mo1–C10": 2.36, "C2–C10": 1.43, "C8–C10": 1.42, "Mo1–C12": 2.36, "Mo1–H13": 2.07, "C12–H13": 1.15, "C12–C14": 1.5, "C14–C16": 1.43, "C16–C18": 1.44, "C12–C20": 1.51, "C18–C20": 1.49, "Mo1–H22": 1.83, "Mo1–H23": 1.89}, "bader_charge_e": -1.7, "bader_charges_e": {"Mo1": 0.85, "C2": -0.15, "C4": -0.13, "C6": -0.15, "C8": -0.13, "C10": -0.11, "C12": -0.32, "C14": -0.18, "C16": -0.15, "C18": -0.27, "C20": -0.44}, "work_function_eV": {"the_layer_alone": 3.71, "with_it": 3.44}, "wavenumbers_cm-1": "1126i 54 75 104 115 132 142 161 221 258 291 303 329 340 356 389 437 533 564 569 578 593 707 721 731 761 770 781 785 786 805 816 830 844 865 868 888 956 977 985 994 998 1014 1040 1050 1059 1096 1100 1182 1186 1236 1237 1283 1286 1316 1338 1355 1399 1405 1515 2486 2800 3052 3072 3098 3132 3139 3147 3153", "to_the_nearest_spectators_Å": ["H3–H(l) 1.96", "H3–H(l) 2.05", "H5–H(l) 2.07"], "structure_Å": "Mo1 0.00 0.00 2.08; C2 1.81 -1.18 3.05; H3 2.53 -1.78 2.49; C4 1.96 0.21 3.31; H5 2.80 0.82 2.98; C6 0.86 0.64 4.12; H7 0.70 1.63 4.53; C8 0.02 -0.51 4.35; H9 -0.89 -0.53 4.93; C10 0.61 -1.62 3.68; H11 0.20 -2.62 3.64; C12 -2.16 0.96 2.03; H13 -1.50 1.14 2.95; C14 -3.42 0.17 2.23; H15 -3.39 -0.85 2.63; C16 -4.54 1.04 2.36; H17 -5.50 0.81 2.83; C18 -4.15 2.33 1.84; H19 -4.68 3.28 2.08; C20 -2.71 2.25 1.48; H21 -1.58 3.22 1.49; H22 -1.19 -1.36 1.75; H23 0.36 1.76 1.50; Mo(s) 2.05 -1.54 -0.10; Mo(s) 1.22 1.01 -0.07; Mo(s) -0.62 -1.69 -0.03; Mo(s) -1.54 0.93 -0.11; Mo(s) -4.32 0.93 0.09; Mo(s) -5.27 3.55 -0.10; Mo(s) -2.39 3.56 -0.14; H(l) 1.85 -3.62 2.57; H(l) 4.27 -2.85 2.54; H(l) 2.40 2.83 2.68"}}, "doubts": ["Some of these results are doubtful; see the notes after them."], "notes_on_the_results": {"doubts": ["MoH2Cp2* has a ring that lies on the surface, and holds its Mo by only one carbon, so it's well on the way to splitting.", "MoH2Cp2* on the clean face has a ring that lies on the slab, and holds its Mo by only one carbon, so it's well on the way to splitting.", "In rev-vdW-DF2 2 of 5 starts of MoH2Cp2* on the clean face didn't stay as they were. The lowest of those became MoH2(cyclo[CCHCHCHCH])(Cp)* + H*, 0.69 eV below the given state, which may be short-lived.", "On PET-MAD 19 of 64 starts of MoH2Cp2* on the clean face broke up, so it may split as it lands. Its state is only the lowest that stayed whole."]}, "run_times": ["a search for a fragment's layers with the learned potential PET-MAD (190 atoms): 2,971 s on 16 vCPUs (AMD EPYC).", "anneals by molecular dynamics, and relaxations with a learned potential, and not DFT (130 atoms): 124 s on one shared H100.", "relaxations with a learned potential, and not DFT (130 atoms): 2 s on one shared H100.", "rev-vdW-DF2 relaxation of a slab in our DFT code, 4 runs (130 atoms): 155 to 189 s each on 16 vCPUs (AMD EPYC).", "rev-vdW-DF2 single point on a slab in our DFT code, with a search for lower electronic states, 3 runs (130 to 153 atoms): 88 to 773 s each on 16 vCPUs (AMD EPYC).", "a search for a fragment's poses with the learned potential PET-MAD (123 atoms): 732 s on 16 vCPUs (AMD EPYC).", "a search for a step's saddles with the learned potential PET-MAD, 3 runs (123 to 153 atoms): 507 to 2,481 s each on 16 vCPUs (AMD EPYC, Intel Xeon).", "a search for a fragment's poses among spectators with the learned potential PET-MAD (153 atoms): 1,624 s on 16 vCPUs (AMD EPYC).", "rev-vdW-DF2 search for a saddle and its ends in our DFT code, with the learned potential PET-MAD choosing the steps, 2 runs (153 atoms): 2,193 to 3,610 s each on 16 vCPUs (AMD EPYC, Intel Xeon).", "r²SCAN+rVV10 single point on a slab in our DFT code, with a search for lower electronic states, 2 runs (130 to 153 atoms): 260 to 411 s each on 16 vCPUs (AMD EPYC).", "optB88-vdW single point on a slab in our DFT code, with a search for lower electronic states, 2 runs (130 to 153 atoms): 120 to 236 s each on 16 vCPUs (AMD EPYC, Intel Xeon).", "RPBE single point on a slab in our DFT code, with a search for lower electronic states, 2 runs (130 to 153 atoms): 71 to 128 s each on 16 vCPUs (AMD EPYC).", "rev-vdW-DF2 force constants of an adsorbate by finite differences in our DFT code, 4 runs (153 atoms): 1,490 to 2,916 s each on 16 vCPUs (AMD EPYC, Intel Xeon)."]}